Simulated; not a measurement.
{"formula": "Mo5Ge3", "space_group": "P6_3/mcm", "property": "relaxed structure and ground state", "method": {"name": "RPBE", "program": "dft", "in_general": "The crystal is relaxed with density functional theory in a plane-wave PAW code, using RPBE, a GGA functional, with spin. DFT starts from a learned potential's guess (PET-MAD or PET-OMat) where that lies near the starting structure, and from the starting structure too where the guess goes far. A few collinear magnetic orders are tried wherever a moment survives, and the relaxation keeps the starting symmetry unless such an order lowers it. All this is at 0 K, for perfectly ordered crystals, without zero-point energy, spin–orbit coupling, a Hubbard U or long-range dispersion forces."}, "values": {"volume_Å3_per_atom": 15.7, "density_g_per_cm3": 9.23, "formation_energy_eV_per_atom": 0.011, "band_gap_eV": 0.0, "magnetic_order": "none"}, "structure": {"cell": {"a": 7.49, "c": 5.169}, "sites": [["Mo", "4d", "1/3", "2/3", 0], ["Mo", "6g", 0.2306, 0, 0.25], ["Ge", "6g", 0.6057, 0, 0.25]], "relaxed_in": "RPBE", "starting_structure": "a calculated one from the Materials Project", "before_relaxation": {"space_group": "P6_3/mcm", "cell": {"a": 7.478, "c": 5.129}, "sites": [["Mo", "4d", "1/3", "2/3", 0], ["Mo", "6g", 0.2328, 0, 0.25], ["Ge", "6g", 0.6074, 0, 0.25]]}}, "notes_on_the_results": {"notes": ["Relaxed Mo₅Ge₃: space group P6_3/mcm, 16 atoms in the primitive cell, 15.70 Å³ per atom, 9.23 g/cm³", "Neighbours: Mo1 has 8 Mo (2 at 2.58 and 6 at 3.23 Å) and 6 Ge at 2.64 Å. Mo2 has 5 Ge (2 at 2.57, 1 at 2.81 and 2 at 2.86 Å) and 10 Mo (2 at 2.99, 4 at 3.11 and 4 at 3.23 Å). Ge has 9 Mo at 2.57 to 2.86 Å and 2 Ge at 3.03 Å.", "Formation energy: 0.011 eV per atom, from bcc Mo (space group Im-3m) and Ge (space group Fd-3m).", "Magnetism: no moments. No lower state came from starting with parallel or opposed spins.", "Band gap (RPBE): none, so it is a metal. The density of states at the Fermi level, averaged over about 0.1 eV, is 0.99 per eV per atom."]}, "run_times": {"this_calculation": ["The learned potential PET-MAD, first guess at the structure, which DFT may not use (16 atoms): 16 s on 4 vCPUs (Intel Xeon).", "RPBE single point, 14 runs (16 atoms): from 7 s (252 k-points, light settings) to 42 s (175 k-points, spin-polarised, light settings) on 4 vCPUs, summing to 4.8 min.", "RPBE single point, 5 runs (spin-polarised, light settings): from 13 s (32 atoms, 100 k-points) to 24 s (16 atoms, 175 k-points) on 16 vCPUs, summing to 90 s.", "RPBE relaxation (16 atoms, 200 k-points, 5 steps): 15 s on 4 vCPUs (AMD EPYC).", "RPBE single point with band energies (16 atoms, 216 k-points, bands at 104 k-points): 10 s on 16 vCPUs (Intel Xeon).", "Together these used 48 vCPU-minutes."]}}